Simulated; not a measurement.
{"formula": "C6H16Cl2N2Pd", "space_group": "Cc", "property": "band gap", "method": {"name": "HSE06, without phonons or spin–orbit coupling, but for the values that name the coupling", "program": "dft", "known_error": "In our tests on crystals of molecules or rare-gas atoms, HSE06's gap was 2 to 4.6 eV narrower than our G₀W₀'s and 3.8 narrower than one measured band gap, though 0.3 above one edge of absorption."}, "notes": ["If this gap lies between the filled and the empty d levels of Pd, excitations within that shell can absorb light far below it.", "Coordinates of k are in the reciprocal axes of the conventional cell."], "structure": {"cell": {"a": 15.931, "b": 5.856, "c": 11.736, "beta": 114.75}, "sites": [["N", "4a", 0, 0.0191, 0], ["N", "4a", 0.1847, 0.1516, 0.1422], ["H", "4a", 0.0162, 0.2659, 0.877], ["H", "4a", 0.0547, 0.2312, 0.419], ["H", "4a", 0.0898, 0.2529, 0.5833], ["H", "4a", 0.1479, 0.122, 0.9488], ["H", "4a", 0.1976, 0.1318, 0.7607], ["H", "4a", 0.2031, 0.4482, 0.0535], ["H", "4a", 0.2199, 0.1006, 0.5392], ["H", "4a", 0.2527, 0.1231, 0.3385], ["H", "4a", 0.2616, 0.4485, 0.2206], ["H", "4a", 0.3022, 0.0416, 0.7532], ["H", "4a", 0.3042, 0.2784, 0.1298], ["H", "4a", 0.3666, 0.4797, 0.9932], ["H", "4a", 0.4054, 0.25, 0.927], ["H", "4a", 0.4071, 0.2399, 0.3831], ["H", "4a", 0.4379, 0.4613, 0.3022], ["H", "4a", 0.4506, 0.2819, 0.0926], ["Pd", "4a", 0.0598, 0.2459, 0.1473], ["C", "4a", 0.0766, 0.1332, 0.5062], ["C", "4a", 0.1607, 0.0074, 0.0277], ["C", "4a", 0.2377, 0.0159, 0.2564], ["C", "4a", 0.2421, 0.3456, 0.1362], ["C", "4a", 0.4255, 0.3739, 0.0039], ["C", "4a", 0.4633, 0.3451, 0.3828], ["Cl", "4a", 0.1352, 0.4985, 0.3102], ["Cl", "4a", 0.4184, 0.1626, 0.6492]], "relaxed_in": "r²SCAN+rVV10", "starting_structure": "a measured one from the Crystallography Open Database"}, "values": {"band_gap_eV": 4.09, "gap_type": "indirect", "valence_top_at": "Γ", "conduction_bottom_at": "zone-boundary point k = (1, 0, 0)", "least_direct_gap_eV": 4.13, "least_direct_gap_at": "zone-boundary point k = (0.5, 0.5, 0)", "band_gap_with_spin_orbit_eV": 4.03}, "ground_state": {"method": "r²SCAN+rVV10", "program": "dft", "energy_above_hull_meV_per_atom": 156, "band_gap_eV": 2.67, "magnetic_order": "none"}, "notes_on_the_results": {"notes": ["The gap with spin–orbit coupling is HSE06's, less the 0.06 eV that the coupling takes from the gap in r²SCAN on this structure."]}, "run_times": {"this_property": ["HSE06 single point with band energies (54 atoms, 24 k-points, bands at 5 k-points): 60 s on 32 vCPUs (Intel Xeon).", "r²SCAN single point, 2 runs (54 atoms): 8 s (24 k-points) and 13 s (100 k-points) on 16 vCPUs (AMD EPYC).", "r²SCAN single point with band energies, 2 runs (54 atoms, 24 k-points): 16 s (bands at 61 k-points) and 59 s (bands at 64 k-points) on 16 vCPUs.", "r²SCAN+SOC single point with band energies (54 atoms, 24 k-points, with a search for the band edges over many further k-points): 86 s on 16 vCPUs (AMD EPYC).", "Together these used 81 vCPU-minutes.", "Of these, the runs added for a study of the band edges with spin–orbit coupling (methods run: r²SCAN, r²SCAN+SOC) used 49 vCPU-minutes.", "A calculation may also rest on runs that weren't added for it."]}}